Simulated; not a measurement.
{"formula": "SrSc2Te4", "space_group": "Cmcm", "property": "electric field gradients and quadrupole couplings", "method": {"name": "r²SCAN+rVV10", "program": "dft", "known_error": "In our tests on 74 crystals, 83 quadrupole couplings of various elements lay typically 10% from the measured ones, and within 25% four times in five, though small ones can be far off."}, "notes": ["The gradients are for atoms at rest. Vzz is the tensor's principal value of largest size. A coupling is the size of eQVzz/h, for the isotope's tabulated quadrupole moment Q (Stone, IAEA, INDC(NDS)-0833, 2021). A site's number counts its element's sites in the structure's order.", "Spin–orbit coupling is left out, which can move the gradients at and beside Te. In our tests it moved some heavy elements' by next to nothing, and Bi's in Bi₂Se₃ by over half.", "The remaining notes are on the crystal's structure and ground state.", "With spin–orbit coupling a gap in r²SCAN+rVV10 is usually too narrow, so it needn't be nearer the real one than the gap without."], "caution": "The crystal's structure or ground state is in some doubt; see the notes after the results.", "values": {"sites": {"Sr": {"Vzz_1e21_V_per_m2": 4.52, "asymmetry": 0.34, "isotope": "87Sr", "quadrupole_coupling_size_MHz": 33.4, "highest_NQR_line_MHz": 5.51}, "Sc": {"Vzz_1e21_V_per_m2": -2.19, "asymmetry": 0.21, "Vzz_axis": "towards a neighbouring Te", "isotope": "45Sc", "quadrupole_coupling_size_MHz": 11.7, "highest_NQR_line_MHz": 2.49}, "Te1": {"Vzz_1e21_V_per_m2": -9.93, "asymmetry": 0.64}, "Te2": {"Vzz_1e21_V_per_m2": -8.49, "asymmetry": 0.3}, "Te3": {"Vzz_1e21_V_per_m2": -4.37, "asymmetry": 0.53}}}, "structure": {"cell": {"a": 4.253, "b": 13.859, "c": 14.584}, "sites": [["Sr", "4c", 0, 0.1129, 0.25], ["Sc", "8f", 0, 0.366, 0.067], ["Te", "4a", 0, 0, 0], ["Te", "4c", 0, 0.4365, 0.25], ["Te", "8f", 0, 0.2699, 0.6117]], "relaxed_in": "r²SCAN+rVV10", "starting_structure": "a calculated one from the Alexandria database"}, "ground_state": {"method": "r²SCAN+rVV10", "program": "dft", "energy_above_hull_meV_per_atom": 33, "magnetic_order": "none"}, "notes_on_the_results": {"notes": ["The remaining notes are on the crystal's structure and ground state.", "The crystal lies 33 meV per atom above another structure of this formula, one from the Materials Project in space group Pnma.", "In r²SCAN+rVV10, a gap as narrow as this crystal's is often half the real one, or less."]}, "run_times": {"this_property": ["r²SCAN+rVV10 single point with electric field gradients (14 atoms, 96 k-points): 36 s on 4 vCPUs (AMD EPYC)."]}}